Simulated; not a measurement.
{"formula": "Sr2NiRh3Ga4", "space_group": "P-4m2", "property": "optical response and colour of a metal", "method": {"name": "r²SCAN", "program": "dft", "known_error": "In our tests on 21 metals, its reflectance near 633 nm missed the measured one by 4 percentage points in the median, but by 19 to 28 in copper, TiN and AuAl₂, and in an earlier test by 38 in VN."}, "notes": ["The spectrum is that of independent particles, without local fields or spin–orbit coupling. The free electrons' damping isn't calculated, but taken as 0.1 eV. The transitions between bands are smeared by 0.1 eV, and their lifetimes, which would smooth peaks and dips, are left out.", "A reflectance is a flat surface's at normal incidence, and the colour is that of its mirror reflection in daylight. They and ε are means over polarisations. The film is free-standing and has that mean ε, and the sunlight is AM1.5G. The sphere is far smaller than the wavelength, and a value for a range is a mean over photon energy.", "The lowest plasmon is taken as the first energy at which ε₁ rises through zero with an ε₂ under 2, or under 5 if that zero is sharp. The strongest peak of energy loss can lie far higher. Over 8 eV ε₁ often grazes zero, so the plasmon can be many eV wide, and another zero could have counted. Its energy hasn't been tested against measurement."], "values": {"unscreened_plasma_energy_of_free_electrons_eV": 3.76, "least_unscreened_plasma_energy_over_polarisations_eV": 3.04, "polarisation_of_plasmon_and_onset": "across c", "lowest_plasmon_eV": 13.01, "interband_onset_eV": null, "reflectance_percent": {"450 nm": 56, "550 nm": 58, "633 nm": 63, "650 nm": 64}, "permittivity_at_633_nm": {"ε1": -8.3, "ε2": 16}, "interband_ε2": {"0.5 eV": 72, "0.75 eV": 62, "1 eV": 45, "1.25 eV": 33, "1.5 eV": 24, "2 eV": 15, "3 eV": 8.7, "5 eV": 3.7}, "plasmonic_quality_−ε1/ε2_at_633_nm": 0.52, "colour_CIELAB": {"L*": 81, "a*": 3, "b*": 2, "C*": 3}, "sunlight_absorbed_by_an_opaque_piece_percent": 35, "daylight_through_a_10_nm_film_percent": 30, "width_of_hyperbolic_range_eV": 0.0, "absorption_of_a_small_sphere_in_water_um2_per_um3": {"400 to 700 nm": 21, "700 to 1350 nm": 4.7}, "mean_interband_ε2_from_800_to_2500_nm": 47}, "structure": {"cell": {"a": 4.266, "c": 10.236}, "sites": [["Sr", "2g", 0, 0.5, 0.2441], ["Ni", "1a", 0, 0, 0], ["Rh", "1b", 0.5, 0.5, 0], ["Rh", "2g", 0, 0.5, 0.6289], ["Ga", "1c", 0.5, 0.5, 0.5], ["Ga", "1d", 0, 0, 0.5], ["Ga", "2g", 0, 0.5, 0.879]], "relaxed_in": "r²SCAN", "starting_structure": "a calculated one from the Alexandria database"}, "ground_state": {"method": "r²SCAN", "program": "dft", "energy_above_hull_meV_per_atom": 56, "magnetic_order": "none"}, "notes_on_the_results": {"notes": ["The free electrons' plasma energy is 3.76 eV (4.1 across c and 3.0 along c). The plasmon is given for light polarised across c, where the crystal conducts best. That polarisation's ε₁ first rises through zero at 5.32 eV, but with an ε₂ of 2.9 that is too damped to count as a plasmon. With such a loss a zero counts only if its width is under a fifth of its energy, and this one's width is 2.02 eV. The lowest zero that is sharp, or has little loss, is the plasmon at 13.01 eV. By axis, the lowest plasmons are: none under 8 eV (a zero at 5.32 eV is too damped) across c and 5.78 eV (a zero at 0.31 eV is too damped) along c.", "For light polarised across c, the ε₂ of the transitions between bands is already over 1 at 0.3 eV, the lowest energy that is looked at, so no onset is given. A clear window, in which it stays under 1 just above the plasmon, is looked for only where the plasmon lies under 5 eV.", "At 633 nm, depending on the polarisation, it reflects 62% across c and 65% along c, a contrast of 3 points.", "Between 0.5 and 5 eV, a small sphere of it in water absorbs with its most prominent peak at 4.68 eV, where its cross-section for each volume is 97 μm² per μm³ and ε is −1.4 + 4.0i. The sphere's plasmon needs ε₁ near −3.5 and a small ε₂.", "From 0.32 eV to 0.84 eV, ε₁ is negative for one polarisation and positive for another, and that is the widest of several such stretches. But to count as hyperbolic it has to be larger in size than ε₂ in both, and no such range is 0.05 eV wide. Within that stretch it comes nearest at 0.46 eV, where ε is −39 + 87i across c and 33 + 78i along c."]}, "run_times": {"this_property": ["r²SCAN single point with independent-particle optics (10 atoms, 294 k-points, 147-point k-mesh for the optics, 160 bands, k·p interpolation between the k-points): 1.9 min on 4 vCPUs (AMD EPYC)."]}}